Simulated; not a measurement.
{"formula": "Cs2HfF6", "space_group": "P-3m1", "property": "relaxed structure and ground state", "method": {"name": "r²SCAN-L", "program": "VASP 6.6.1", "in_general": "The crystal is relaxed with density functional theory in VASP, a plane-wave PAW code, using r²SCAN-L, a meta-GGA functional that takes the density's Laplacian in place of the orbitals' kinetic energy, with spin. DFT starts from a learned potential's guess (PET-MAD or PET-OMat) where that lies near the starting structure, and from the starting structure too where the guess goes far. A few collinear magnetic orders are tried wherever a moment survives, and the relaxation keeps the starting symmetry unless such an order lowers it. All this is at 0 K, for perfectly ordered crystals, without zero-point energy, spin–orbit coupling, a Hubbard U or long-range dispersion forces. VASP gives the energies, forces and stresses, and our own optimiser moves the atoms and the cell, with the stress corrected for the finite cutoff. With moments it converges badly in VASP at these settings. In our tests on 16 small magnets a tenth of its runs failed, and only four crystals had a result after four or more hours on 16 CPUs. Four elements that it doesn't take here converged in it to energies that seem too low by over 0.1 eV per atom, and a compound could do the same.", "caveats": ["In our tests this functional took one or more elements, which it isn't run on, to energies that seem too low by over 0.1 eV per atom. A compound could do the same."]}, "values": {"volume_Å3_per_atom": 19.61, "density_g_per_cm3": 5.25, "formation_energy_eV_per_atom": -3.576, "band_gap_eV": 7.72, "least_direct_gap_eV": 7.74, "magnetic_order": "none"}, "structure": {"cell": {"a": 6.377, "c": 5.012}, "sites": [["Cs", "2d", "1/3", "2/3", 0.3034], ["Hf", "1a", 0, 0, 0], ["F", "6i", 0.1518, 0.8482, 0.7782]], "relaxed_in": "r²SCAN-L", "starting_structure": "a measured one from the Crystallography Open Database", "before_relaxation": {"space_group": "P-3m1", "cell": {"a": 6.39, "c": 5}, "sites": [["Cs", "2d", "1/3", "2/3", 0.308], ["Hf", "1a", 0, 0, 0], ["F", "6i", 0.16, 0.84, 0.802]]}}, "measured": ["Measured at an unlisted temperature: a = 6.390 Å and c = 5.000 Å (Bode and Teufer, Zeitschrift für anorganische und allgemeine Chemie 283, 18, 1956; COD 1534289). The relaxed volume is 0.2% smaller. In the measured cell, the relaxed fractional coordinates put every atom within 0.15 Å of its measured place."], "notes_on_the_results": {"notes": ["Relaxed Cs₂HfF₆: space group P-3m1, 9 atoms in the primitive cell, 19.61 Å³ per atom, 5.25 g/cm³", "Neighbours: Cs has 12 F (3 at 3.11, 6 at 3.22 and 3 at 3.31 Å) [CsF₁₂ anticuboctahedron]. Hf has 6 F at 2.01 Å [HfF₆ octahedron]. F has 1 Hf at 2.01 Å and 4 Cs (1 at 3.11, 2 at 3.22 and 1 at 3.31 Å). The shortest Cs–Hf distance is 3.98 Å.", "DFT ends in this structure both from the starting structure and from a learned potential's guess.", "Formation energy: −3.576 eV per atom, from bcc Cs (space group Im-3m), hcp Hf (space group P6_3/mmc) and F₂ molecules.", "Magnetism: no moments survive from a start with parallel spins.", "Band gap (r²SCAN-L): 7.72 eV, indirect, from a point near k = (0.03, 0.03, 0.25) to Γ. The least direct gap is 7.74 eV, at Γ. Here k is in the reciprocal axes of the conventional cell."]}, "run_times": {"this_calculation": ["VASP, r²SCAN-L single point, 3 runs (9 atoms): from 2.0 min (36 k-points, spin-polarised, light settings) to 3.0 min (150 k-points) on 4 vCPUs (AMD EPYC), summing to 7.7 min.", "The learned potential PET-OMat, finite-difference Hessian to precondition DFT's relaxation, 2 runs (9 atoms): 8 to 10 s each on 4 vCPUs (Intel Xeon).", "VASP, r²SCAN-L relaxation, 2 runs (9 atoms, 36 k-points): 5.5 min (3 steps) and 6.9 min (4 steps) on 4 vCPUs (AMD EPYC).", "VASP, r²SCAN-L single point with band energies (9 atoms, 60 k-points, bands at 73 k-points): 4.9 min on 4 vCPUs (AMD EPYC).", "Together these used 1.7 vCPU-hours."]}}